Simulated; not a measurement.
{"formula": "Ba4Ga4SnSe12", "space_group": "P-42_1c", "property": "an insulator's optical gap, which is its quasiparticle gap less the exciton's binding", "method": {"name": "G₀W₀ with the Bethe–Salpeter equation, starting from the crystal as relaxed in r²SCAN+rVV10", "program": "dft", "as_run": ["Optical gap by G₀W₀ and the Bethe–Salpeter equation, in the DFT code, from r²SCAN's states on its structure from r²SCAN+rVV10. Spin–orbit coupling, phonons and the ions' screening are left out."], "by_quantity": ["optical gap: G₀W₀ and the Bethe–Salpeter equation, for the lowest exciton, which may be dark or indirect"], "in_general": "The lowest singlet exciton's binding energy is taken off G₀W₀'s gap from r²SCAN, which copper can make 1 eV too low. Spin–orbit coupling, phonons and the ions' screening are left out. The result missed 45 measured optical gaps above 3 eV by 0.4 eV on average, against HSE06's 0.8. It was 0.3 eV too high in d⁰ and f⁰ oxides under 5 eV, probably partly because our basis is incomplete, and averaged 0.3 too low above 5 eV. The DFT code calculates the quasiparticle levels and solves the equation. Our own scripts extrapolate both in k-points and basis, subtract the binding from the gap, and use the Wannier–Mott formula for an exciton that is too wide.", "caveats": ["No parameter was fitted to measurement, but r²SCAN is G₀W₀'s usual start here because it came nearest to measured gaps in tests, which may have included this crystal."]}, "notes": ["Optical gap by G₀W₀ and the Bethe–Salpeter equation, in the DFT code, from r²SCAN's states on its structure from r²SCAN+rVV10. Spin–orbit coupling, phonons and the ions' screening are left out."], "caution": "Some of these results are doubtful; see the notes after them.", "values": {"optical_gap_by_G₀W₀_and_the_Bethe–Salpeter_equation_in_eV": 2.69, "energy_of_the_lowest_direct_exciton_by_G₀W₀_and_the_Bethe–Salpeter_equation_in_eV": 2.69, "excess_of_the_least_direct_gap_over_the_band_gap_by_G₀W₀_before_the_exciton_in_eV": 0, "binding_energy_of_the_exciton_that_the_optical_gap_counts_in_eV": 0.23, "band_gap_by_G₀W₀_before_the_exciton_in_eV": 2.92, "is_found_to_have_a_dark_or_weak_lowest_exciton_with_no_bright_line_within_0.4_eV_(counted_as_no_if_its_brightness_isn't_calculated)": false}, "structure": {"cell": {"a": 13.663, "c": 6.487}, "sites": [["Ba", "8e", 0.0207, 0.3062, 0.4534], ["Ga", "8e", 0.1431, 0.7556, 0.9477], ["Sn", "2a", 0, 0, 0], ["Se", "8e", 0.0138, 0.6417, 0.9559], ["Se", "8e", 0.0919, 0.8947, 0.7422], ["Se", "8e", 0.1961, 0.794, 0.2924]], "relaxed_in": "r²SCAN+rVV10", "starting_structure": "a measured one from the Crystallography Open Database"}, "notes_on_the_results": {"notes": ["Band gap by G₀W₀: 2.92 eV, direct, at Γ. Other k-points, in another valley or along a flat band, lie so near an edge in energy that whether the gap is direct is too close to tell. Taken at face value, the valence band is 0.03 eV lower at a point near k = (0.33, 0.33, 0.14) than at Γ. Here k is in the reciprocal axes of the conventional cell.", "On r²SCAN's bands, all moved by one shift, the equation binds the lowest singlet exciton by 0.23 eV below the least direct gap, with an electronic permittivity of 5.40 in the random-phase approximation, after numerical corrections to the 0.30 and 0.25 eV that meshes of 8 and 20 k-points give. On G₀W₀'s own levels, by a run on a coarse mesh, that becomes 0.23 eV.", "Whether the lowest singlet is bright is not settled, since a finer mesh or more bands may change the order of the lowest levels.", "Optical gap: 2.69 eV, with a numerical error of about 0.06 eV. Even the finer mesh leaves the exciton little room along one direction, so the binding may be too strong by more than the numerical error allows for.", "Spin–orbit coupling narrows r²SCAN's gap by 0.13 eV, which isn't included."], "on_the_method": {"caveats": ["Even the finer mesh leaves the exciton little room along one direction, so the binding may be too strong by more than the numerical error allows for."], "uncertainty_of_the_calculation": {"optical gap": "0.06 eV"}}}, "run_times": {"this_calculation": ["G₀W₀@r²SCAN quasiparticle energies with their ground state, 5 runs (42 atoms): from 2.2 min (3 k-points, 3,048 bands, 100 eV screening cutoff) to 25 min (2 k-points, 11,867 bands, 260 eV screening cutoff) on 60 vCPUs (AMD EPYC), summing to 44 min.", "G₀W₀@r²SCAN quasiparticle energies with their ground state (42 atoms, 2 k-points, 3,048 bands, 100 eV screening cutoff): 2.7 min on 16 vCPUs (Intel Xeon).", "r²SCAN+rVV10 single point with band energies (42 atoms, 8 k-points, bands at 2 k-points): 15 s on 16 vCPUs (AMD EPYC).", "r²SCAN single point (42 atoms, 8 k-points): 36 s on 4 vCPUs (AMD EPYC).", "r²SCAN single point (42 atoms, 32 k-points): 31 s on 16 vCPUs (AMD EPYC).", "r²SCAN single point with band energies, 4 runs (42 atoms): from 63 s (32 k-points, bands at 6 k-points) to 1.9 min (8 k-points, bands at 46 k-points) on 16 vCPUs, summing to 6.0 min.", "r²SCAN single point with band energies (42 atoms, 8 k-points, bands at 1 k-point): 61 s on 4 vCPUs (Intel Xeon).", "r²SCAN DFPT permittivity and Born charges with their ground state (42 atoms, 24 k-points, 128-point k-mesh for the field's response in a reduced basis): 12 min on 32 vCPUs (AMD EPYC).", "BSE@r²SCAN singlet and triplet excitons with their ground state and RPA screening, 5 runs (42 atoms): from 6.4 min (4 k-points, 27 valence and 5 conduction bands, 973 empty bands in the screening, 50 eV screening cutoff) to 2.0 h (4 k-points, 72 valence and 47 conduction bands, 3,173 empty bands in the screening, 110 eV screening cutoff) on 16 vCPUs, summing to 4.2 h.", "BSE@G₀W₀@r²SCAN singlet exciton with its quasiparticle energies and ground state (42 atoms, 8 k-points, 27 valence and 5 conduction bands, 2,750 empty bands in the screening, 100 eV screening cutoff): 2.0 h on 32 vCPUs (AMD EPYC).", "r²SCAN+SOC single point with band energies (42 atoms, 8 k-points, with a search for the band edges over many further k-points): 4.3 min on 16 vCPUs (AMD EPYC).", "Together these used 187 vCPU-hours."]}}